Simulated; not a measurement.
{"formula": "CsGeI3", "space_group": "R3m", "property": "the gap and the moments in a hybrid functional", "method": {"name": "a hybrid functional, starting from the crystal as relaxed in r²SCAN+rVV10", "program": "dft", "settings": {"hybrid": "PBE0"}, "run_in": "PBE0", "as_run": ["The DFT code calculated the crystal as relaxed in r²SCAN+rVV10, with no atom moved, in PBE0, which has 25% exact exchange at every range, with the rest of exchange and correlation from PBE."], "in_general": "Bands and any moments are made self-consistent in the hybrid from the ground state's magnetic order, with atoms held and without spin–orbit coupling. The less a crystal screens, the more exact exchange it needs. In our tests against 125 nonmagnetic solids' measured gaps, HSE06 was mostly nearer where PBE0 gave under 5 eV, which averaged 0.5 too wide. PBE0 was nearer above. Beyond 6.5 eV both fell short. The DFT code gives the levels and the moments, and our own scripts find the band edges among them.", "caveats": ["Spin–orbit coupling, which is left out, may narrow this gap. In our tests on 207 iodides, pooled over methods from PBE and r²SCAN to hybrids and G₀W₀, it took 0.2 eV off the gap in the median, and up to 0.5."]}, "notes": ["The DFT code calculated the crystal as relaxed in r²SCAN+rVV10, with no atom moved, in PBE0, which has 25% exact exchange at every range, with the rest of exchange and correlation from PBE."], "structure": {"cell": {"a": 8.322, "c": 10.51}, "sites": [["Cs", "3a", 0, 0, 0], ["Ge", "3a", 0, 0, 0.4682], ["I", "9b", 0.1657, 0.8343, 0.3367]], "relaxed_in": "r²SCAN+rVV10", "starting_structure": "a measured one from the Crystallography Open Database"}, "values": {"band_gap_by_PBE0_in_eV": 1.56}, "notes_on_the_results": {"notes": ["Band gap (PBE0): 1.56 eV, direct, at the zone-boundary point k = (0, 0, 1.5). Spin–orbit coupling, which is left out, may narrow this gap. In our tests on 207 iodides, pooled over methods from PBE and r²SCAN to hybrids and G₀W₀, it took 0.2 eV off the gap in the median, and up to 0.5. r²SCAN+rVV10's own gap is 0.83 eV, and direct. Here k is in the reciprocal axes of the conventional cell."]}, "run_times": {"this_calculation": ["PBE0 single point (5 atoms, 80 k-points): 23 s on 16 vCPUs (AMD EPYC).", "PBE0 single point with band energies (5 atoms, 80 k-points, bands at 1 k-point): 30 s on 16 vCPUs (AMD EPYC).", "Together these used 14 vCPU-minutes."]}}